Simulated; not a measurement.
{"fragment": "SiH3", "formula": "SiH3", "face": "Mo(321)", "about": "Part of a network of reactions for the thermal atomic layer deposition of Mo on itself. The slab was cut from the crystal at rev-vdW-DF2's lattice (a = 3.149 Å), and is 8.2 Å thick, with its lowest 45% of atoms held. It has narrow (110) terraces, between close-packed steps. In rev-vdW-DF2's tests of this slab with Cl, CO and an adatom, a finer k-mesh than the energies' moved an energy of adsorption by up to 0.02 eV (0.9%), a wider cell (where the site was the same) by 0.010 eV (0.5%), and more held layers by 0.007 eV (0.4%), where the percentages are of those energies' mean size.", "method": "Plane-wave PAW DFT. rev-vdW-DF2 made the structures and vibrations, from starts that learned potentials proposed, and r²SCAN+rVV10, optB88-vdW and RPBE are single points on those structures. optB88-vdW is close kin to rev-vdW-DF2, so their agreement shows little, and RPBE has no dispersion, so it binds large fragments too weakly. A star marks what is adsorbed. Each fragment is alone in its cell on a clean face, where a film that grows is crowded and rough. Energies are electronic, with no zero-point energy unless they say so. The slab is Mo66, with its lowest 30 atoms held, in a cell of 1.11 nm² by 22.5 Å, with a dipole correction. Its k-mesh is 2×2 shifted for structures and 3×3 for energies, which are extrapolated from a Gaussian smearing of 0.2 eV. Each energy had a search for lower electronic states. rev-vdW-DF2's also tested for a magnet, and the other methods have spin only where it found one. Free molecules and solids were relaxed in rev-vdW-DF2 too, in cells and meshes of their own, and each method has one cutoff for them and the slab. Atoms count as bonded within 1.22 times the sum of their covalent radii plus 0.1 Å, and hollows of different stacking aren't told apart. Wavenumbers are with the slab held still, so by the reduced mass the stretch of a bond to one of its atoms is too low, by up to about half where that atom is much the lighter.", "search": "The learned potential PET-MAD relaxed 32 starts, which were made by docking it at random sites. It then tried 16 changes to the lowest. Another learned potential relaxed 96 more starts. DFT relaxed 3 of the proposed structures.", "known_errors": ["Against 9 binding energies of H, O and small molecules on Ru, Rh and Ir, derived from measurements, the mean absolute error was 0.33 eV (29% of the mean size) in rev-vdW-DF2, 0.49 (43%) in r²SCAN+rVV10, 0.33 (29%) in optB88-vdW and 0.29 (25%) in RPBE. In rev-vdW-DF2, all of them were too strong. RPBE's error is mostly that of NH₃ and two alkanes, which it binds too weakly or not at all. In rev-vdW-DF2, 7 differences between them of over 0.2 eV (0.61 on average) were 25% off, and 100% had the right sign. So rev-vdW-DF2 missed our pass mark (0.2 eV and 25%, with differences under 50% off and 85% right in sign). Trends between faces are barely tested. No measured case had a halogen, a precursor or a large ligand, or was on Mo or a compound.", "A random 75 early fragments were searched again, about three times as hard and from another seed. In rev-vdW-DF2 that found a state over 0.1 eV lower (3% of a mean formation energy) in 6 of them, by at most 0.8 eV. The larger ones among them had had about 50 to 65 starts on PET-MAD, where later ones have 112."], "first_starts_that_became_something_else_on_PET-MAD": {"SiH2* + H*": 10, "3 H* + Si*": 7, "SiH* + 2 H*": 3}, "formation_energy_eV": {"reaction": "SiH4(g) → SiH3* + 0.5 H2(g)", "rev-vdW-DF2": -2.44, "r²SCAN+rVV10": -2.74, "optB88-vdW": -2.24, "RPBE": -1.89, "range": "0.85 eV, 37% of their mean size (0.50 eV without RPBE)", "signs": "agree"}, "in_rev-vdW-DF2": {"bonded": "Si to 6 Mo; H to 1 Mo (×2)", "bonds_to_the_slab_Å": {"Si1–Mo(s)": [2.53, 2.64, 2.66, 3.05, 3.1, 3.12], "H2–Mo(s)": [1.88], "H3–Mo(s)": [1.86]}, "own_bonds_Å": {"Si1–H2": 1.7, "Si1–H3": 1.7, "Si1–H4": 1.51}, "bader_charge_e": -0.6, "bader_charges_e": {"Si1": 1.15, "H2": -0.57, "H3": -0.55, "H4": -0.64}, "work_function_eV": {"clean": 4.45, "with_it": 4.53}, "d_band_centre_of_the_bonded_atoms_when_clean_eV": -0.2, "largest_move_of_a_slab_atom_Å": 0.12, "wavenumbers_cm-1": "164 221 291 385 438 574 656 1106 1137 1365 1427 2054", "poses_and_their_eV_above_it_on_the_structures_mesh": [["Si to 6 Mo; H to 1 Mo (×2)", 0.0], ["Si to 3 Mo; H to 1 Mo (×2)", 0.29], ["Si to 4 Mo; H to 1 Mo (×2)", 0.32]], "structure_Å": "Si1 0.00 0.00 0.85; H2 -0.03 -1.56 1.52; H3 1.67 0.23 1.09; H4 -0.37 0.66 2.15; Mo(s) -0.93 0.27 -1.49; Mo(s) 1.10 -1.63 -1.47; Mo(s) 2.03 0.76 -0.65; Mo(s) 0.03 2.70 -0.72; Mo(s) -2.94 -0.52 0.01; Mo(s) -0.84 -2.39 0.05"}, "run_times": ["a search for a fragment's poses with the learned potential PET-MAD (70 atoms): 117 s on 16 vCPUs (AMD EPYC).", "relaxations with a learned potential, and not DFT (70 atoms): 10 s on one shared H100.", "rev-vdW-DF2 relaxation of a slab, 4 runs (66 to 70 atoms): 29 to 136 s each on 16 vCPUs (AMD EPYC, Intel Xeon).", "rev-vdW-DF2 single point on a slab, with a search for lower electronic states, 3 runs (66 to 70 atoms): 15 to 289 s each on 16 vCPUs (AMD EPYC).", "r²SCAN+rVV10 single point on a slab, with a search for lower electronic states, 2 runs (66 to 70 atoms): 109 to 344 s each on 16 vCPUs (AMD EPYC, Intel Xeon).", "optB88-vdW single point on a slab, with a search for lower electronic states, 2 runs (66 to 70 atoms): 31 to 44 s each on 16 vCPUs (AMD EPYC).", "RPBE single point on a slab, with a search for lower electronic states, 2 runs (66 to 70 atoms): 29 to 55 s each on 16 vCPUs (AMD EPYC, Intel Xeon).", "rev-vdW-DF2 force constants of an adsorbate by finite differences in the DFT code (70 atoms): 282 s on 16 vCPUs (AMD EPYC)."]}